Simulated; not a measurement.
{"formula": "C20H36N2O4", "space_group": "P-1", "property": "relaxed structure and formation energy", "method": {"name": "r²SCAN+rVV10", "program": "dft", "known_error": "On molecular and organic crystals with hydrogen in our tests, none with a Hubbard U, it put 14 formation energies 0.1 eV per atom below their measured enthalpies, and made volumes 5% too small, on average. Its competing phases and elements may have used any of our builds. Put on one zero, their energies agreed within 0.13 meV per atom in nine of ten, but about one magnetic run in fifty ended in another state."}, "notes": ["The hull is built from a list of measured and predicted phases of these elements, in the same method. Most of those were relaxed by a learned potential and then loosely by DFT, which in a few left the potential's cell as it was.", "The formation energy leaves out zero-point energy, which matters with so much hydrogen.", "The cohesive energy is relative to free atoms, and not to free molecules.", "An organic compound can lie far above the hull and still keep, since its bonds change only over high barriers.", "The groups are judged by their atoms' distances, and leave out bonds to metals.", "A label such as C1 counts that element's sites, in the structure's order.", "The formation energy is relative to graphite, H₂ molecules, O₂ molecules and N₂ molecules.", "Our list of phases has no other structure of this formula, so none was compared.", "In a crystal of molecules, the gap in r²SCAN+rVV10 was typically 35 to 45% narrower than by G₀W₀ in our tests."], "structure": {"cell": {"a": 5.375, "b": 6.777, "c": 14.37, "alpha": 83.85, "beta": 82.87, "gamma": 75.92}, "sites": [["C", "2i", 0.0177, 0.2374, 0.1996], ["C", "2i", 0.0354, 0.7979, 0.5172], ["C", "2i", 0.0227, 0.011, 0.2157], ["C", "2i", 0.1692, 0.0886, 0.5302], ["C", "2i", 0.1811, 0.6453, 0.8654], ["C", "2i", 0.1822, 0.419, 0.8805], ["C", "2i", 0.2378, 0.6663, 0.2876], ["C", "2i", 0.2459, 0.8895, 0.2694], ["C", "2i", 0.3744, 0.2962, 0.9466], ["C", "2i", 0.4421, 0.5359, 0.3447], ["H", "2i", -0.0185, 0.3051, 0.2674], ["H", "2i", -0.0122, 0.4037, 0.9085], ["H", "2i", 0.0675, 0.6341, 0.5327], ["H", "2i", 0.0355, 0.9477, 0.1476], ["H", "2i", 0.0503, 0.649, 0.3228], ["H", "2i", 0.1608, 1.0091, 0.7462], ["H", "2i", 0.1421, 0.7123, 0.9335], ["H", "2i", 0.2099, 0.2554, 0.1698], ["H", "2i", 0.2201, 0.3539, 0.8122], ["H", "2i", 0.2424, 0.9557, 0.3359], ["H", "2i", 0.2549, 0.5952, 0.2215], ["H", "2i", 0.3041, 0.1608, 0.5558], ["H", "2i", 0.3378, 0.3557, 0.0159], ["H", "2i", 0.3732, 0.6643, 0.8361], ["H", "2i", 0.3647, 0.1359, 0.956], ["H", "2i", 0.4288, 0.9031, 0.2294], ["H", "2i", 0.431, 0.7416, 0.6058], ["H", "2i", 0.4277, 0.6988, 0.0805], ["O", "2i", 0.3943, 0.4019, 0.6228], ["O", "2i", 0.4258, 0.3427, 0.3561], ["N", "2i", 0.2031, 0.8869, 0.547]], "relaxed_in": "r²SCAN+rVV10", "before_relaxation": {"source": "a measured one from the Crystallography Open Database", "space_group": "P-1", "cell": {"a": 5.477, "b": 6.909, "c": 15.21, "alpha": 81.54, "beta": 84.98, "gamma": 76.16}, "sites": [["C", "2i", 0.0309, 0.2529, 0.1989], ["C", "2i", 0.031, 0.8016, 0.5169], ["C", "2i", 0.0362, 0.0294, 0.2172], ["C", "2i", 0.1683, 0.0812, 0.5297], ["C", "2i", 0.1731, 0.6294, 0.862], ["C", "2i", 0.1769, 0.4061, 0.8805], ["C", "2i", 0.2442, 0.6878, 0.2904], ["C", "2i", 0.2524, 0.9076, 0.2722], ["C", "2i", 0.3724, 0.2872, 0.944], ["C", "2i", 0.4461, 0.5558, 0.3462], ["H", "2i", 0.0048, 0.3091, 0.2561], ["H", "2i", 0.0087, 0.3902, 0.9055], ["H", "2i", 0.0485, 0.6601, 0.5279], ["H", "2i", 0.0481, 0.9758, 0.1597], ["H", "2i", 0.0789, 0.6778, 0.3202], ["H", "2i", 0.1245, 0.9882, 0.7512], ["H", "2i", 0.1476, 0.6859, 0.9192], ["H", "2i", 0.1964, 0.2702, 0.1716], ["H", "2i", 0.2088, 0.3491, 0.8235], ["H", "2i", 0.2436, 0.9617, 0.3295], ["H", "2i", 0.2551, 0.6354, 0.2326], ["H", "2i", 0.2859, 0.1433, 0.5502], ["H", "2i", 0.3385, 0.3387, 0.0016], ["H", "2i", 0.3388, 0.6461, 0.8346], ["H", "2i", 0.3656, 0.1452, 0.952], ["H", "2i", 0.4141, 0.9205, 0.2401], ["H", "2i", 0.444, 0.707, 0.607], ["H", "2i", 0.4599, 0.6995, 0.0804], ["O", "2i", 0.3883, 0.3886, 0.6247], ["O", "2i", 0.4259, 0.3663, 0.3596], ["N", "2i", 0.1995, 0.8826, 0.5467]]}}, "values": {"formation_energy_eV_per_atom": -0.273, "energy_above_hull_meV_per_atom": 97, "cohesive_energy_eV_per_atom": 4.45, "band_gap_eV": 3.45, "gap_is_direct": false, "least_direct_gap_eV": 3.48, "density_g_per_cm3": 1.22, "volume_Å3_per_atom": 8.1, "magnetic_order": "none", "covalent_groups_of_non_metals_per_formula_unit": {"C8H16O2": 2, "C4H4N2": 1}, "dimensions_of_bonding": 0, "is_polar": false, "nearest_neighbours_Å": {"H–O": 1.02, "C–H": 1.08, "C–O": 1.22, "C–N": 1.33}, "neighbours": {"C1, C3, C5, C6, C7 and C8": "2 H at 1.09 to 1.10 Å (104 to 106° apart) and 2 C at 1.50 to 1.52 Å (C–C–C 112 to 116°)", "C2 and C4": "1 H at 1.08 Å, 1 N at 1.33 Å and 1 C at 1.39 Å (N–C–C 121°)", "C9": "3 H at 1.09 Å and 1 C at 1.52 Å", "C10": "2 O at 1.22 and 1.32 Å (123° apart) and 1 C at 1.50 Å", "H1, H2, H3, H4, H5, H6, H7, H8, H9, H10, H11, H12, H13, H14, H15, H16 and H18": "1 C at 1.08 to 1.10 Å", "H17": "1 O at 1.02 Å, facing 1 N at 1.64 Å (O–H···N 177°)", "O1": "1 C at 1.22 Å", "O2": "1 H at 1.02 Å and 1 C at 1.32 Å", "N": "2 C at 1.33 Å (118° apart)"}, "lowest_mixture_of_other_formulas": [{"formula": "CH4", "space_group": "I-43m", "share_of_atoms": 0.444, "formation_energy_eV_per_atom": -0.258, "structure_is_from": "the Materials Project"}, {"formula": "C", "share_of_atoms": 0.234}, {"formula": "NH3·H2O", "space_group": "Pbca", "share_of_atoms": 0.226, "formation_energy_eV_per_atom": -0.675}, {"formula": "H2O", "space_group": "R-3", "share_of_atoms": 0.097, "formation_energy_eV_per_atom": -1.067, "structure_is_from": "the Materials Project"}], "energy_above_that_mixture_meV_per_atom": 97}, "measured": ["Measured at 180 K: a = 5.477 Å, b = 6.909 Å, c = 15.210 Å, α = 81.54°, β = 84.98° and γ = 76.16° (Chemical communications (Cambridge, England), 2003; COD 7103927). The relaxed volume is 9.0% smaller. In the measured cell, the relaxed fractional coordinates put every atom but H within 0.18 Å of its measured place, and every H within 0.35 Å. A measured place of H is often rough, above all where it was found with X-rays, which hardly see H and put it too near the atom that it is bonded to."], "notes_on_the_results": {"notes": ["DFT reaches this structure both by itself and after a learned potential has taken the relaxation's first steps. No distortion of lower symmetry was looked for, except any that an order of spins or orbitals brings, so the crystal may be unstable against one.", "Its volume ends 9% smaller than in the measured structure from which it began. The calculation leaves out thermal and zero-point expansion.", "The strongest bonds, judged by their lengths, form separate C₈H₁₆O₂ and C₄H₄N₂ groups, and the shortest contact between those is H–N at 1.64 Å. Between atoms other than H it is O–N at 2.66 Å.", "No moments survive from a start with parallel spins.", "The band gap is indirect, from the zone-boundary point k = (0.5, 0, 0) to the zone-boundary point k = (0, 0.5, 0). The least direct gap lies at the zone-boundary point k = (0, 0, 0.5). Here k is in the reciprocal axes of the conventional cell."]}, "run_times": {"relaxation_and_ground_state": ["The learned potential PET-MAD, first guess at the structure, which DFT may not use (62 atoms): 55 s on 4 vCPUs (AMD EPYC).", "r²SCAN+rVV10 single point, 2 runs (62 atoms, 18 k-points, spin-polarised): 10 to 12 s each on 16 vCPUs (AMD EPYC).", "r²SCAN+rVV10 relaxation, 5 runs (62 atoms): from 9 s (18 k-points, 2 steps) to 32 s (18 k-points, 13 steps) on 16 vCPUs (AMD EPYC), summing to 94 s.", "r²SCAN+rVV10 single point with band energies, 2 runs (62 atoms, 24 k-points): 15 s (bands at 83 k-points) and 22 s (bands at 59 k-points) on 16 vCPUs (AMD EPYC).", "Together these used 44 vCPU-minutes."]}}